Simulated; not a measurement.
{"series": "Loss of NH3 from MCl(NH3) as a neutral molecule, in the gas", "what_changes": "the central atom, M", "about": "These values are gathered from the members' own records, and the series may have further members that aren't given here. A pair of members is compared in the methods that have both. The methods disagree on it if two put it in opposite orders, each by more than any stated margin, and it's otherwise too close to tell if one is within that margin. Signs are counted likewise. A percentage is null where the mean size is within the margin. Agreement between methods doesn't show that they're right.", "quantities": [{"quantity": "the reaction's enthalpy at 298 K, in kJ/mol", "methods_and_checks": ["Single points, in Gaussian bases, on PBE0-D3(BJ) structures, with shared vibrational and spin–orbit terms. CCSD(T) is in a triple-zeta basis, with MP2's correction to quadruple zeta. A member may never have been made. The check that follows covers only the members that are marked as within it. On 25 measured binding enthalpies of neutral ligands (mostly CO on transition metals, and amines and ethers on group 13), ωB97M-V is off by a mean of 13 kJ/mol (12%), and misses the marks that were set beforehand."], "members": [{"member": "CuCl(NH3)", "note": "It's within the check.", "ωB97M-V": 167.3, "PBE0-D3(BJ)": 173.1, "r²SCAN-D4": 191.6, "ωB97M(2)": 191.6, "CCSD(T)": 188.6}, {"member": "AgCl(NH3)", "ωB97M-V": 117.6, "PBE0-D3(BJ)": 124.2, "r²SCAN-D4": 133.9, "ωB97M(2)": 129.1, "CCSD(T)": 128.9}, {"member": "AuCl(NH3)", "note": "It's within the check.", "ωB97M-V": 182.2, "PBE0-D3(BJ)": 190.8, "r²SCAN-D4": 199.4, "ωB97M(2)": 195.1, "CCSD(T)": 191.8}], "agreement": {"margin": 4.0, "all methods": {"on_each_member's_sign": {"agree": 3, "disagree": 0}, "on_each_pair's_order": {"agree": 2, "disagree": 0, "too_close_to_tell": 1}}, "PBE0-D3(BJ) against ωB97M-V": {"on_each_member's_sign": {"agree": 3, "disagree": 0}, "on_each_pair's_order": {"agree": 3, "disagree": 0}, "mean_difference": 7.0, "mean_absolute_difference_as_percent_of_the_mean_size": 4.5, "mean_absolute_difference_in_changes_between_members_as_percent_of_their_mean_size": 4.3}, "r²SCAN-D4 against ωB97M-V": {"on_each_member's_sign": {"agree": 3, "disagree": 0}, "on_each_pair's_order": {"agree": 3, "disagree": 0}, "mean_difference": 19.3, "mean_absolute_difference_as_percent_of_the_mean_size": 12.4, "mean_absolute_difference_in_changes_between_members_as_percent_of_their_mean_size": 12.4}, "ωB97M(2) against ωB97M-V": {"on_each_member's_sign": {"agree": 3, "disagree": 0}, "on_each_pair's_order": {"agree": 2, "disagree": 0, "too_close_to_tell": 1}, "mean_difference": 16.2, "mean_absolute_difference_as_percent_of_the_mean_size": 10.4, "mean_absolute_difference_in_changes_between_members_as_percent_of_their_mean_size": 19.8}, "CCSD(T) against ωB97M-V": {"on_each_member's_sign": {"agree": 3, "disagree": 0}, "on_each_pair's_order": {"agree": 2, "disagree": 0, "too_close_to_tell": 1}, "mean_difference": 14.1, "mean_absolute_difference_as_percent_of_the_mean_size": 9.0, "mean_absolute_difference_in_changes_between_members_as_percent_of_their_mean_size": 18.1}}}, {"quantity": "the length of the bond that breaks, in Å", "methods_and_checks": ["Relaxed in PBE0-D3(BJ), in the DFT code. On 33 measured gas-phase bond lengths, PBE0-D3(BJ) is off by a mean of 0.009 Å (0.5%), and passes the marks that were set beforehand."], "members": [{"member": "CuCl(NH3)", "PBE0-D3(BJ)": 1.914}, {"member": "AgCl(NH3)", "PBE0-D3(BJ)": 2.158}, {"member": "AuCl(NH3)", "PBE0-D3(BJ)": 2.073}]}]}